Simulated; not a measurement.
{"formula": "In4As3Te", "space_group": "I-42m", "property": "surface energy and work function", "of": {"face": "(1 0 2)", "termination": "In, with In2As3Te at 0.16 Å beneath it as cut"}, "method": {"name": "r²SCAN+rVV10 on a slab", "program": "dft", "known_error": "In our r²SCAN tests, work functions were 0.2 eV too low on average and up to 0.7 (37 faces of 16 crystals), and five elements' mean surface energies within 21% of measurement; compounds' are untested."}, "notes": ["The surface stress is rough: in our test on one face of a metal, it went from 0.8 to 1.9 N/m with the mesh and the thickness.", "The cut breaks 5.4 In–As (2.66 Å) and 1.8 In–Te (2.92 Å) bonds per nm², for the two new faces together.", "The slab is bare and stoichiometric. A learned potential (PET-OMat) chose its cut and starting positions, from which r²SCAN+rVV10 relaxed it. A reconstruction may have been missed, and no other thickness was tried.", "The values leave out spin–orbit coupling."], "values": {"surface_energy_J_per_m2": 0.49, "work_function_eV": 4.07, "tensile_surface_stress_averaged_over_directions_N_per_m": 1.0, "outer_atoms_move_out_from_slab_middle_A": {"In": -0.64}}, "structure": {"cell": {"a": 6.282, "c": 12.569}, "sites": [["In", "8i", 0.2311, 0.2311, 0.134], ["As", "2a", 0, 0, 0], ["As", "4d", 0, 0.5, 0.25], ["Te", "2b", 0, 0, 0.5]], "relaxed_in": "r²SCAN+rVV10", "starting_structure": "a calculated one from the Alexandria database", "slab": {"atoms": 40, "thickness_A": 11.1, "surface_cell": {"a": 6.28, "b": 17.77, "gamma": 90.0}}}, "ground_state": {"method": "r²SCAN+rVV10", "program": "dft", "energy_above_hull_meV_per_atom": 109, "magnetic_order": "none"}, "run_times": {"this_property": ["The learned potential PET-OMat, first guess at the structure, which DFT may not use (8 atoms): 9 s on 4 vCPUs (AMD EPYC).", "The learned potential PET-OMat, screening and relaxations of candidate slabs, 4 runs (at most 112 atoms): from 52 s (1 face) to 5.6 min (12 faces) on 16 vCPUs, summing to 9.0 min.", "r²SCAN+rVV10 relaxation in a fixed cell, 7 runs (cell with vacuum): from 29 s (16 atoms, 36 k-points, 7 steps) to 4.3 min (48 atoms, 20 k-points, 7 steps) on 16 vCPUs (AMD EPYC), summing to 19 min.", "r²SCAN+rVV10 single point, 13 runs: from 30 s (8 atoms, 891 k-points) to 2.7 min (48 atoms, 40 k-points, cell with vacuum) on 16 vCPUs (AMD EPYC), summing to 17 min.", "r²SCAN+rVV10 single point with band energies, 2 runs (cell with vacuum): 44 s (16 atoms, 81 k-points, bands at 13 k-points) and 95 s (32 atoms, 45 k-points, bands at 14 k-points) on 16 vCPUs (AMD EPYC).", "Together these used 13 vCPU-hours.", "These runs were for 7 cuts of its faces together."]}}